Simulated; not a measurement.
{"material": "amorphous Hf₀.₇Lu₀.₃O₁.₈₅ on Si", "family": "amorphous insulators on silicon, germanium and other cubic channels", "design": {"channel": "Si", "host": "Hf", "guest": "Lu", "share": 0.3, "nitrogen": 0}, "what": "one periodic stack of amorphous Hf₀.₇Lu₀.₃O₁.₈₅ and Si(001), with two interfaces", "formula": "Hf28Lu12O90Si88", "method": "A stack is periodic, with two abrupt interfaces on Si(001), and has no native oxide, interlayer, hydrogen or fixed charge. The insulator has just enough extra anions to take the electrons of the faces' cut bonds. The insulator was melted and quenched between the faces by the learned potential PET-MAD, with every mass set to 25 u, under restraints that keep the channel whole, its back bonds free of anions, the anions apart and the film unpolarised. Then r²SCAN relaxed it for up to about eight steps at one k-point, with the channel's inner planes held, and lined up the two sides by the potentials at their atoms. The insulator's edges are medians over 6 cells of the glass alone, which PET-MAD quenched and r²SCAN relaxed. They are from PBE0 with 1/ε∞ of exact exchange, in one snapshot of PET-MAD's zero-point and 300 K vibrations. The channel's edges are HSE06's at r²SCAN's lattice, with the valence edge raised as spin–orbit coupling raises r²SCAN's. The code is our DFT code, but for the channel's lattice and spin–orbit shift and the glass's ε∞, which are VASP's.", "check_against_measurements": {"summary": "This method failed its check, against internal photoemission from one group on 12 channels and photoemission from seven groups on silicon. Between channels, a change in the insulator's conduction edge over the channel's valence edge was 0.68 eV off (root mean square), where 0.5 was allowed and predicting no change gives 0.70. A change of insulator was 0.69 eV off for electrons, against 0.64, and 0.87 for holes, against 0.92. Without silica, both were about twice as far off as predicting no change. Against internal photoemission, the conduction edges of insulators other than silica lay 0.5 eV too low on silicon, on average, and 0.5 eV too high on germanium. Barriers for holes were 0.7 eV too high on average, and Al₂O₃'s and HfO₂'s on silicon 0.9 to 2.3 eV too high. Nine of the alloy channels weren't compared, SiGe among them. The channel's gap, which the barrier for electrons subtracts, is unchecked, as are the density, the permittivity and the bonds.", "properties": {}}, "caveats": ["The potential feels no long-range field, and it sets where the ions near the interface end up, and so the interface's dipole. Melting eight pairs again in r²SCAN moved their mean barriers by up to 0.7 eV, and the standard errors leave that out.", "A stack has a gap if r²SCAN gives it over 0.3 eV at its one k-point. The others are averaged in, and the mean is unsound if they are the majority.", "By our own rule, a cell is partly crystallised if its cations' strongest Bragg peak is over half a perfect crystal's. Glassy ones have 0.15 to 0.4 of it, and some lie between.", "The hybrid's gaps of these glasses can miss those of real films by about 2 eV either way. Silica's is 9.9 eV against a measured 8.9 (Afanas'ev and Stesmans, 2000)."], "against_photoemission": "This very pair wasn't compared. In the check's HfO₂ on Si, the insulator's conduction edge over the channel's valence edge is 0.65 eV below the median of 3 series of measurements (whose values span 0.1 eV), and the barrier for holes is 1.12 eV above the median of 6 series of measurements (whose values span 0.6 eV). In the check's Hf₀.₇Si₀.₃O₂ on Si, the insulator's conduction edge over the channel's valence edge is 0.37 eV below the median of 2 series of measurements (whose values span 0.5 eV), and the barrier for holes is 1.20 eV above the median of 2 series of measurements (whose values span 0.6 eV). In the check's Hf₀.₉Si₀.₁O₂ on Si, the insulator's conduction edge over the channel's valence edge is 0.25 eV below one group's measured value, and the barrier for holes is 0.63 eV above one group's measured value. This design may miss by another amount.", "this_stack": {"electron_barrier_ev": 1.923, "hole_barrier_ev": 3.061, "r2scan_gap_at_one_k_point_ev": 0.336}, "mean_of_all_stacks": {"electron_barrier_ev": 1.491, "hole_barrier_ev": 3.492, "percent_with_a_gap": 100.0}, "partly_crystallised": false, "strongest_bragg_peak_of_the_cations": 0.211, "mean_atom_of_the_channel_faces": {"bonds_to_insulator_anions": 2.0, "bonds_to_insulator_cations": 0.0, "bonds_along_the_face": 0.0, "share_with_under_four_bonds": 0.062}, "largest_force_left_ev_angstrom": 0.125, "quench_ps": 13.8, "structure_from_learned_potential": {"lattice_angstrom": [[10.88, 0.0, 0.0], [0.0, 10.88, 0.0], [0.0, 0.0, 30.104]], "sites_fractional": [["Si", 0.9682, 0.9707, 0.4572], ["Si", 0.2729, 0.263, 0.4527], ["Si", 0.9955, 0.4932, 0.4425], ["Si", 0.1999, 0.6895, 0.4635], ["Si", 0.4631, 0.9704, 0.447], ["Si", 0.8, 0.2798, 0.4537], ["Si", 0.508, 0.4406, 0.4699], ["Si", 0.7681, 0.7487, 0.4432], ["Si", 0.1329, 0.3681, 0.4052], ["Si", 0.3737, 0.124, 0.4057], ["Si", 0.1203, 0.8594, 0.4161], ["Si", 0.3656, 0.6101, 0.4129], ["Si", 0.6342, 0.3733, 0.4096], ["Si", 0.8821, 0.1221, 0.4084], ["Si", 0.6171, 0.8671, 0.4071], ["Si", 0.8795, 0.6213, 0.3977], ["Si", 0.0027, 0.2455, 0.3613], ["Si", 0.2432, 0.9902, 0.3651], ["Si", 0.0071, 0.7548, 0.3603], ["Si", 0.2511, 0.5006, 0.3612], ["Si", 0.505, 0.2507, 0.3625], ["Si", 0.7466, 0.0012, 0.3634], ["Si", 0.4858, 0.7406, 0.3642], ["Si", 0.7441, 0.4968, 0.3596], ["Si", 0.125, 0.125, 0.3162], ["Si", 0.375, 0.375, 0.3162], ["Si", 0.125, 0.625, 0.3162], ["Si", 0.375, 0.875, 0.3162], ["Si", 0.625, 0.125, 0.3162], ["Si", 0.875, 0.375, 0.3162], ["Si", 0.625, 0.625, 0.3162], ["Si", 0.875, 0.875, 0.3162], ["Si", 0.0, 0.0, 0.2711], ["Si", 0.25, 0.25, 0.2711], ["Si", 0.0, 0.5, 0.2711], ["Si", 0.25, 0.75, 0.2711], ["Si", 0.5, 0.0, 0.2711], ["Si", 0.75, 0.25, 0.2711], ["Si", 0.5, 0.5, 0.2711], ["Si", 0.75, 0.75, 0.2711], ["Si", 0.125, 0.375, 0.2259], ["Si", 0.375, 0.125, 0.2259], ["Si", 0.125, 0.875, 0.2259], ["Si", 0.375, 0.625, 0.2259], ["Si", 0.625, 0.375, 0.2259], ["Si", 0.875, 0.125, 0.2259], ["Si", 0.625, 0.875, 0.2259], ["Si", 0.875, 0.625, 0.2259], ["Si", 0.0, 0.25, 0.1807], ["Si", 0.25, 0.0, 0.1807], ["Si", 0.0, 0.75, 0.1807], ["Si", 0.25, 0.5, 0.1807], ["Si", 0.5, 0.25, 0.1807], ["Si", 0.75, 0.0, 0.1807], ["Si", 0.5, 0.75, 0.1807], ["Si", 0.75, 0.5, 0.1807], ["Si", 0.125, 0.125, 0.1355], ["Si", 0.375, 0.375, 0.1355], ["Si", 0.125, 0.625, 0.1355], ["Si", 0.375, 0.875, 0.1355], ["Si", 0.625, 0.125, 0.1355], ["Si", 0.875, 0.375, 0.1355], ["Si", 0.625, 0.625, 0.1355], ["Si", 0.875, 0.875, 0.1355], ["Si", 0.9998, 0.9981, 0.0879], ["Si", 0.2533, 0.2496, 0.091], ["Si", 0.0021, 0.4967, 0.0881], ["Si", 0.251, 0.753, 0.0879], ["Si", 0.4994, 0.9964, 0.0912], ["Si", 0.7477, 0.2562, 0.0887], ["Si", 0.4988, 0.4981, 0.0874], ["Si", 0.7632, 0.7399, 0.0913], ["Si", 0.1424, 0.3801, 0.0444], ["Si", 0.3704, 0.1195, 0.0455], ["Si", 0.1221, 0.87, 0.0391], ["Si", 0.3795, 0.6307, 0.0419], ["Si", 0.6235, 0.3756, 0.0382], ["Si", 0.8765, 0.1335, 0.0448], ["Si", 0.636, 0.8684, 0.0523], ["Si", 0.88, 0.6196, 0.0394], ["Si", 0.027, 0.2426, 0.0026], ["Si", 0.2206, 0.0261, 0.9967], ["Si", 0.0301, 0.7157, 0.9912], ["Si", 0.2505, 0.5171, 0.9935], ["Si", 0.519, 0.211, 0.9995], ["Si", 0.7339, 0.0092, 0.0071], ["Si", 0.5306, 0.7449, 0.0024], ["Si", 0.7248, 0.5293, 0.9924], ["O", 0.705, 0.8442, 0.6579], ["O", 0.7863, 0.8817, 0.8592], ["O", 0.7603, 0.0969, 0.6854], ["O", 0.3224, 0.4591, 0.9517], ["Hf", 0.4616, 0.001, 0.9333], ["O", 0.7699, 0.2043, 0.4976], ["O", 0.3401, 0.0826, 0.5678], ["O", 0.4932, 0.586, 0.5924], ["O", 0.642, 0.1277, 0.7699], ["O", 0.9801, 0.9924, 0.8982], ["O", 0.4954, 0.2186, 0.8509], ["Lu", 0.8969, 0.4739, 0.7345], ["Hf", 0.9559, 0.308, 0.6349], ["O", 0.0658, 0.8893, 0.6952], ["Hf", 0.7767, 0.817, 0.536], ["O", 0.8185, 0.6244, 0.6874], ["Hf", 0.1404, 0.5476, 0.6665], ["Lu", 0.6903, 0.2644, 0.5569], ["O", 0.188, 0.4468, 0.5375], ["Hf", 0.2709, 0.8807, 0.8318], ["O", 0.2779, 0.0189, 0.6638], ["Hf", 0.9278, 0.2445, 0.8061], ["O", 0.3179, 0.3942, 0.8159], ["O", 0.8039, 0.3761, 0.8474], ["Hf", 0.9269, 0.0199, 0.699], ["O", 0.4642, 0.209, 0.9482], ["O", 0.6083, 0.0876, 0.9902], ["O", 0.7308, 0.6658, 0.6008], ["O", 0.9265, 0.7423, 0.5609], ["O", 0.187, 0.0472, 0.8445], ["O", 0.8144, 0.3759, 0.6755], ["O", 0.7914, 0.9537, 0.9624], ["O", 0.0106, 0.013, 0.5053], ["O", 0.9376, 0.0907, 0.765], ["O", 0.0753, 0.5958, 0.4737], ["O", 0.6283, 0.6842, 0.8618], ["O", 0.8423, 0.1903, 0.6003], ["Hf", 0.8222, 0.9575, 0.7973], ["Lu", 0.0695, 0.6023, 0.5654], ["O", 0.426, 0.7835, 0.8103], ["O", 0.4071, 0.9126, 0.8787], ["Lu", 0.3161, 0.1889, 0.8185], ["O", 0.005, 0.4821, 0.6155], ["O", 0.2252, 0.2434, 0.7558], ["Hf", 0.6789, 0.7324, 0.7229], ["O", 0.8421, 0.8653, 0.7345], ["O", 0.1379, 0.6126, 0.9809], ["O", 0.1139, 0.1294, 0.98], ["O", 0.3847, 0.3555, 0.4675], ["Hf", 0.574, 0.8472, 0.8484], ["Lu", 0.6593, 0.2576, 0.7104], ["O", 0.5798, 0.4498, 0.8438], ["O", 0.5092, 0.8434, 0.7157], ["O", 0.0259, 0.3917, 0.7856], ["O", 0.7325, 0.4348, 0.5849], ["O", 0.7844, 0.6097, 0.7744], ["Hf", 0.7945, 0.0328, 0.9029], ["Hf", 0.4295, 0.0974, 0.6307], ["Hf", 0.4711, 0.4892, 0.7922], ["Hf", 0.5567, 0.764, 0.6182], ["Hf", 0.9772, 0.796, 0.8786], ["Hf", 0.3744, 0.7337, 0.745], ["O", 0.9801, 0.7627, 0.9445], ["O", 0.4841, 0.8461, 0.9659], ["O", 0.5454, 0.345, 0.7649], ["Hf", 0.1218, 0.1213, 0.9003], ["O", 0.8506, 0.8639, 0.4689], ["O", 0.6461, 0.885, 0.7858], ["O", 0.5389, 0.9511, 0.6195], ["Hf", 0.5196, 0.0099, 0.7465], ["O", 0.2587, 0.2389, 0.8882], ["O", 0.2366, 0.7104, 0.5181], ["O", 0.222, 0.8234, 0.7693], ["O", 0.0006, 0.2399, 0.8701], ["O", 0.5825, 0.6424, 0.6712], ["Hf", 0.2981, 0.9101, 0.5502], ["Hf", 0.7159, 0.0257, 0.6251], ["Hf", 0.3438, 0.546, 0.55], ["O", 0.3846, 0.0238, 0.7873], ["O", 0.0846, 0.2293, 0.5881], ["Hf", 0.6445, 0.266, 0.8186], ["O", 0.6072, 0.3932, 0.5074], ["Lu", 0.9826, 0.0535, 0.5735], ["O", 0.4949, 0.1278, 0.6953], ["O", 0.1429, 0.9226, 0.5844], ["O", 0.6005, 0.7863, 0.5514], ["O", 0.5943, 0.1691, 0.6077], ["Lu", 0.4058, 0.3479, 0.9022], ["O", 0.5441, 0.63, 0.7566], ["O", 0.8966, 0.3976, 0.4666], ["O", 0.0223, 0.1556, 0.6712], ["O", 0.2798, 0.4392, 0.6958], ["O", 0.7347, 0.6739, 0.4888], ["O", 0.0622, 0.3788, 0.6893], ["O", 0.7749, 0.4747, 0.9454], ["O", 0.3858, 0.9182, 0.4879], ["Lu", 0.4069, 0.4359, 0.6405], ["O", 0.3563, 0.8113, 0.6003], ["Lu", 0.8819, 0.7591, 0.6353], ["O", 0.7911, 0.1252, 0.8354], ["Hf", 0.1965, 0.4267, 0.7613], ["O", 0.319, 0.2559, 0.6317], ["O", 0.996, 0.3134, 0.9568], ["Hf", 0.2019, 0.852, 0.6487], ["O", 0.6105, 0.995, 0.8943], ["O", 0.7668, 0.2066, 0.9232], ["O", 0.5772, 0.3923, 0.6665], ["O", 0.076, 0.7065, 0.6325], ["O", 0.6234, 0.6386, 0.9814], ["Hf", 0.706, 0.5108, 0.6456], ["Hf", 0.246, 0.27, 0.5598], ["O", 0.9009, 0.6306, 0.8652], ["Lu", 0.0409, 0.7743, 0.7524], ["O", 0.0707, 0.5865, 0.7306], ["Hf", 0.7517, 0.5691, 0.8383], ["O", 0.2721, 0.7142, 0.6864], ["O", 0.1537, 0.7815, 0.8653], ["O", 0.4006, 0.3777, 0.5667], ["O", 0.7787, 0.9821, 0.5612], ["O", 0.9039, 0.9576, 0.6331], ["O", 0.2201, 0.2051, 0.498], ["O", 0.7949, 0.3167, 0.7654], ["O", 0.4681, 0.5667, 0.4986], ["O", 0.2513, 0.5535, 0.6106], ["Hf", 0.8668, 0.3445, 0.912], ["O", 0.9718, 0.8564, 0.8102], ["Lu", 0.2035, 0.2092, 0.6878], ["Lu", 0.6396, 0.5687, 0.5423], ["O", 0.2701, 0.0097, 0.945], ["O", 0.3114, 0.5744, 0.7681]]}, "structure_after_r2scan": {"lattice_angstrom": [[10.88, 0.0, 0.0], [0.0, 10.88, 0.0], [0.0, 0.0, 30.104]], "sites_fractional": [["Si", 0.967, 0.9762, 0.4568], ["Si", 0.2711, 0.2702, 0.453], ["Si", 0.9937, 0.4979, 0.4426], ["Si", 0.1959, 0.696, 0.4627], ["Si", 0.4609, 0.9749, 0.4464], ["Si", 0.798, 0.2851, 0.4541], ["Si", 0.4977, 0.4596, 0.4651], ["Si", 0.7678, 0.7553, 0.4434], ["Si", 0.1317, 0.3727, 0.4054], ["Si", 0.3715, 0.13, 0.4056], ["Si", 0.117, 0.8633, 0.4159], ["Si", 0.3667, 0.606, 0.4147], ["Si", 0.634, 0.3761, 0.4109], ["Si", 0.8802, 0.1267, 0.409], ["Si", 0.6154, 0.8683, 0.4067], ["Si", 0.8764, 0.6246, 0.3979], ["Si", 0.0028, 0.2467, 0.3615], ["Si", 0.2435, 0.9914, 0.3647], ["Si", 0.0061, 0.7549, 0.36], ["Si", 0.2513, 0.5017, 0.3609], ["Si", 0.5071, 0.253, 0.3625], ["Si", 0.7473, 0.003, 0.3634], ["Si", 0.4836, 0.7394, 0.364], ["Si", 0.7434, 0.4963, 0.3597], ["Si", 0.125, 0.125, 0.3162], ["Si", 0.375, 0.375, 0.3162], ["Si", 0.125, 0.625, 0.3162], ["Si", 0.375, 0.875, 0.3162], ["Si", 0.625, 0.125, 0.3162], ["Si", 0.875, 0.375, 0.3162], ["Si", 0.625, 0.625, 0.3162], ["Si", 0.875, 0.875, 0.3162], ["Si", 0.0, 0.0, 0.2711], ["Si", 0.25, 0.25, 0.2711], ["Si", 0.0, 0.5, 0.2711], ["Si", 0.25, 0.75, 0.2711], ["Si", 0.5, 0.0, 0.2711], ["Si", 0.75, 0.25, 0.2711], ["Si", 0.5, 0.5, 0.2711], ["Si", 0.75, 0.75, 0.2711], ["Si", 0.125, 0.375, 0.2259], ["Si", 0.375, 0.125, 0.2259], ["Si", 0.125, 0.875, 0.2259], ["Si", 0.375, 0.625, 0.2259], ["Si", 0.625, 0.375, 0.2259], ["Si", 0.875, 0.125, 0.2259], ["Si", 0.625, 0.875, 0.2259], ["Si", 0.875, 0.625, 0.2259], ["Si", 0.0, 0.25, 0.1807], ["Si", 0.25, 0.0, 0.1807], ["Si", 0.0, 0.75, 0.1807], ["Si", 0.25, 0.5, 0.1807], ["Si", 0.5, 0.25, 0.1807], ["Si", 0.75, 0.0, 0.1807], ["Si", 0.5, 0.75, 0.1807], ["Si", 0.75, 0.5, 0.1807], ["Si", 0.125, 0.125, 0.1355], ["Si", 0.375, 0.375, 0.1355], ["Si", 0.125, 0.625, 0.1355], ["Si", 0.375, 0.875, 0.1355], ["Si", 0.625, 0.125, 0.1355], ["Si", 0.875, 0.375, 0.1355], ["Si", 0.625, 0.625, 0.1355], ["Si", 0.875, 0.875, 0.1355], ["Si", 0.999, 0.9996, 0.0884], ["Si", 0.2498, 0.2522, 0.091], ["Si", 0.9997, 0.4995, 0.0885], ["Si", 0.2504, 0.754, 0.0889], ["Si", 0.4989, 0.9976, 0.0917], ["Si", 0.7469, 0.2573, 0.0891], ["Si", 0.4981, 0.5001, 0.0879], ["Si", 0.7609, 0.7428, 0.0918], ["Si", 0.1375, 0.3834, 0.0442], ["Si", 0.3707, 0.1224, 0.0468], ["Si", 0.1228, 0.8727, 0.0405], ["Si", 0.3793, 0.6347, 0.0431], ["Si", 0.6238, 0.3792, 0.0389], ["Si", 0.8751, 0.135, 0.0451], ["Si", 0.6353, 0.8717, 0.0523], ["Si", 0.8804, 0.6269, 0.0404], ["Si", 0.0252, 0.2425, 0.0027], ["Si", 0.2236, 0.0271, 0.999], ["Si", 0.0297, 0.7239, 0.9922], ["Si", 0.247, 0.5236, 0.9963], ["Si", 0.5171, 0.2158, 0.0012], ["Si", 0.7325, 0.0133, 0.0071], ["Si", 0.5302, 0.7481, 0.0029], ["Si", 0.727, 0.5353, 0.9952], ["O", 0.7004, 0.8657, 0.6566], ["O", 0.7831, 0.9032, 0.859], ["O", 0.7519, 0.1165, 0.6856], ["O", 0.3212, 0.4669, 0.955], ["Hf", 0.4582, 0.0063, 0.9355], ["O", 0.7686, 0.214, 0.4995], ["O", 0.3359, 0.1002, 0.568], ["O", 0.4864, 0.605, 0.5923], ["O", 0.6362, 0.152, 0.7698], ["O", 0.9744, 0.014, 0.8994], ["O", 0.491, 0.2414, 0.8504], ["Lu", 0.8925, 0.4964, 0.7329], ["Hf", 0.9503, 0.3289, 0.6333], ["O", 0.062, 0.9147, 0.6957], ["Hf", 0.7714, 0.8287, 0.5364], ["O", 0.8135, 0.6463, 0.6858], ["Hf", 0.1354, 0.57, 0.6657], ["Lu", 0.6787, 0.2861, 0.5553], ["O", 0.1832, 0.4609, 0.5381], ["Hf", 0.2651, 0.903, 0.8328], ["O", 0.2728, 0.0416, 0.6644], ["Hf", 0.9235, 0.2675, 0.8045], ["O", 0.3144, 0.4149, 0.8149], ["O", 0.8024, 0.3966, 0.8477], ["Hf", 0.9205, 0.0426, 0.6987], ["O", 0.461, 0.2163, 0.9499], ["O", 0.6063, 0.0926, 0.9915], ["O", 0.7272, 0.6908, 0.5975], ["O", 0.9262, 0.7627, 0.5612], ["O", 0.1837, 0.0685, 0.8473], ["O", 0.8088, 0.398, 0.6744], ["O", 0.7877, 0.9654, 0.9609], ["O", 0.0112, 0.0179, 0.5051], ["O", 0.9334, 0.1127, 0.7648], ["O", 0.0706, 0.6032, 0.4739], ["O", 0.627, 0.705, 0.8601], ["O", 0.8343, 0.2103, 0.5996], ["Hf", 0.8187, 0.9789, 0.7973], ["Lu", 0.0667, 0.6236, 0.5645], ["O", 0.4211, 0.8056, 0.81], ["O", 0.4027, 0.9269, 0.8795], ["Lu", 0.308, 0.2107, 0.8193], ["O", 0.9972, 0.5046, 0.6144], ["O", 0.2187, 0.2651, 0.7558], ["Hf", 0.6724, 0.7567, 0.721], ["O", 0.8368, 0.8875, 0.7343], ["O", 0.1342, 0.6172, 0.9821], ["O", 0.1165, 0.1297, 0.9836], ["O", 0.3826, 0.36, 0.4698], ["Hf", 0.569, 0.8669, 0.8476], ["Lu", 0.6534, 0.2809, 0.7096], ["O", 0.5814, 0.4725, 0.842], ["O", 0.5053, 0.8679, 0.7163], ["O", 0.0214, 0.4145, 0.7841], ["O", 0.7248, 0.4549, 0.584], ["O", 0.7851, 0.6318, 0.7737], ["Hf", 0.7865, 0.0521, 0.9027], ["Hf", 0.4239, 0.119, 0.6306], ["Hf", 0.4678, 0.5118, 0.7918], ["Hf", 0.5496, 0.7862, 0.6157], ["Hf", 0.9744, 0.8176, 0.8797], ["Hf", 0.3687, 0.7571, 0.7451], ["O", 0.9829, 0.7762, 0.9456], ["O", 0.4846, 0.8473, 0.9656], ["O", 0.5401, 0.3681, 0.7641], ["Hf", 0.1113, 0.1465, 0.9029], ["O", 0.8486, 0.8724, 0.4688], ["O", 0.641, 0.9119, 0.7862], ["O", 0.5327, 0.9728, 0.6201], ["Hf", 0.5137, 0.0353, 0.7467], ["O", 0.2534, 0.2586, 0.8907], ["O", 0.2289, 0.7233, 0.5178], ["O", 0.2161, 0.8456, 0.7701], ["O", 0.9991, 0.2607, 0.8675], ["O", 0.5785, 0.667, 0.6693], ["Hf", 0.288, 0.9301, 0.5494], ["Hf", 0.7105, 0.0477, 0.6245], ["Hf", 0.3384, 0.5616, 0.5491], ["O", 0.38, 0.0477, 0.7881], ["O", 0.0788, 0.2469, 0.588], ["Hf", 0.6402, 0.2888, 0.8181], ["O", 0.6023, 0.4126, 0.5042], ["Lu", 0.9738, 0.0722, 0.5717], ["O", 0.4877, 0.1526, 0.6954], ["O", 0.1359, 0.9455, 0.5854], ["O", 0.5913, 0.8053, 0.5495], ["O", 0.5878, 0.1914, 0.608], ["Lu", 0.4047, 0.3592, 0.905], ["O", 0.5403, 0.6526, 0.7553], ["O", 0.8965, 0.4019, 0.4671], ["O", 0.0141, 0.1802, 0.6722], ["O", 0.2756, 0.4633, 0.6961], ["O", 0.7338, 0.684, 0.4897], ["O", 0.0583, 0.4014, 0.6872], ["O", 0.7857, 0.4838, 0.9489], ["O", 0.3826, 0.9309, 0.4881], ["Lu", 0.4012, 0.4567, 0.64], ["O", 0.3495, 0.8347, 0.5996], ["Lu", 0.878, 0.781, 0.6343], ["O", 0.7873, 0.1467, 0.8352], ["Hf", 0.1935, 0.4498, 0.7608], ["O", 0.3123, 0.2774, 0.6318], ["O", 0.0004, 0.2948, 0.9523], ["Hf", 0.1963, 0.8757, 0.6487], ["O", 0.6046, 0.0111, 0.8948], ["O", 0.7594, 0.227, 0.9223], ["O", 0.5721, 0.4185, 0.6666], ["O", 0.0714, 0.7292, 0.6332], ["O", 0.6232, 0.641, 0.9826], ["Hf", 0.7009, 0.5335, 0.644], ["Hf", 0.2409, 0.2866, 0.5591], ["O", 0.8972, 0.6537, 0.8655], ["Lu", 0.0357, 0.7969, 0.7518], ["O", 0.0667, 0.609, 0.73], ["Hf", 0.7514, 0.5902, 0.8371], ["O", 0.2685, 0.739, 0.6863], ["O", 0.1496, 0.8013, 0.8659], ["O", 0.3967, 0.394, 0.5668], ["O", 0.7741, 0.9937, 0.5621], ["O", 0.8999, 0.9805, 0.6334], ["O", 0.2137, 0.2152, 0.4984], ["O", 0.7896, 0.3408, 0.7647], ["O", 0.4607, 0.5817, 0.499], ["O", 0.2459, 0.5741, 0.6104], ["Hf", 0.8673, 0.3585, 0.911], ["O", 0.9684, 0.8775, 0.8104], ["Lu", 0.1974, 0.23, 0.6877], ["Lu", 0.6296, 0.5844, 0.5402], ["O", 0.2714, 0.0114, 0.9476], ["O", 0.3076, 0.5982, 0.7685]]}, "definitions": "The barrier for holes is the channel's valence edge less the insulator's, and that for electrons is the insulator's conduction edge less the channel's. By our own rule, the glass's valence edge passes over one filled level for every 20 anions, which in oxides usually puts it 0.2 to 0.7 eV under the highest, and with nitrogen can put it further. Its conduction edge passes over up to as many empty levels that are spread over fewer than ten atoms.", "run_times": ["r²SCAN and HSE06 on the channel's crystal in our DFT code (8 atoms): 26 s on 16 vCPUs (Intel Xeon).", "melt, quench and vibrations of the glass with PET-MAD, 6 runs (97 atoms): 1,562 to 2,015 s each on 4 vCPUs (AMD EPYC).", "r²SCAN relaxation of the glass in our DFT code, 6 runs (97 atoms): 125 to 621 s each on 16 vCPUs (AMD EPYC, Intel Xeon).", "levels of the glass in our DFT code, once with HSE06 and twice with dielectric-dependent PBE0, 6 runs (97 atoms): 399 to 731 s each on 16 vCPUs (AMD EPYC, Intel Xeon).", "melt and quench of the insulator on the channel with PET-MAD, 10 runs (218 atoms): 558 to 1,897 s each on 16 vCPUs (AMD EPYC, Intel Xeon).", "r²SCAN relaxation of the stack in our DFT code, 10 runs (218 atoms): 153 to 348 s each on 16 vCPUs (AMD EPYC, Intel Xeon)."]}